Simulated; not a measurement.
{"material": "amorphous Al₂Hf₂O₇ on GaN", "family": "amorphous insulators on GaN and silicon carbide", "design": {"channel": "GaN", "host": "Hf", "guest": "Al", "share": 0.5, "nitrogen": 0}, "what": "one periodic stack of amorphous Al₂Hf₂O₇ and GaN(0001), with two interfaces", "formula": "Al20Ga120Hf20H18N120O79", "method": "Quenched from the melt with the learned potential PET-MAD, and partly relaxed in r²SCAN with the channel's inner planes held. The barriers use this stack's line-up, HSE06 edges for the channel, and dielectric-dependent PBE0 edges for the vibrating glass. The channel is two mirrored halves, whose backs are capped with hydrogen and face each other across a gap.", "check_against_measurements": {"summary": "Barriers for holes were compared with 18 photoemission values from three groups, mostly of simple oxides on GaN. A change of insulator within one group's values was 0.63 eV off, against 1.03 eV for predicting no change, but among the metal oxides alone it was hardly better than predicting no change. Barriers for electrons failed the same check (1.6 eV off, no better than no change), and oxynitrides, the interface's own dipole and the other properties are unchecked.", "properties": {"barrier for holes": {"bar": "missed, with an error in a change of 0.63 eV, where 0.5 was allowed and predicting no change gives 1.03", "least_change_taken_as_resolved": "0.65 eV"}}, "failed": {"barrier for electrons": "an error in a change of 1.63 eV, against a bar of 0.50 and 1.60 for predicting no change"}}, "known_limit": "Against 12 measured cases on GaN and SiC, ten of this method's conduction edges were within about 0.8 eV, as often high as low. MgO's was about 3 eV too low, and that of an oxide of Al and Ti 1.5 eV too high. So a change in the barrier for electrons between insulators was no better than predicting none.", "caveats": ["By our own rule, a cell is partly crystallised if its cations' strongest Bragg peak is over half a perfect crystal's. Glassy ones have 0.15 to 0.4 of it, and some lie between.", "The hybrid's gaps of these glasses can miss those of real films by about 2 eV either way. Silica's is 9.9 eV against a measured 8.9 (Afanas'ev and Stesmans, 2000), and MgO's barriers on GaN are 2.3 eV for holes and 0.1 for electrons, against a measured 1.2 and 2.8 (Supardan and colleagues, 2019)."], "against_photoemission": "This very pair wasn't compared. In the check's Al₂O₃ on GaN, the insulator's conduction edge over the channel's valence edge is 0.13 eV above the median of 3 series of measurements (whose values span 0.8 eV), and the barrier for holes is within 0.1 eV of the median of 2 series of measurements (whose values span 0.8 eV). In the check's Al₀.₆₄Ti₀.₃₆O₁.₆₈ on GaN, the insulator's conduction edge over the channel's valence edge is 1.55 eV above one group's measured value, and the barrier for holes is 0.66 eV above one group's measured value. In the check's HfO₂ on GaN, the barrier for holes is 0.31 eV above the median of 2 series of measurements (whose values span 1.3 eV). This design may miss by another amount.", "quench_ps": 13.8, "partly_crystallised": false, "strongest_bragg_peak_of_the_cations": 0.217, "barriers_ev": {"electrons": 2.439, "holes": 1.049}, "r2scan_gap_at_one_k_point_ev": 2.033, "largest_force_left_ev_angstrom": 0.037, "structure_from_learned_potential": {"lattice_angstrom": [[9.567, 5.524, 0.0], [-9.567, 5.524, 0.0], [0.0, 0.0, 44.149]], "sites_fractional": [["Ga", 0.0029, 0.5056, 0.6329], ["Ga", 0.1586, 0.8345, 0.6378], ["Ga", 0.9933, 0.0045, 0.6352], ["Ga", 0.1638, 0.3357, 0.6375], ["Ga", 0.3284, 0.6711, 0.6364], ["Ga", 0.3239, 0.1624, 0.6354], ["Ga", 0.4918, 0.4963, 0.6372], ["Ga", 0.6612, 0.8368, 0.6361], ["Ga", 0.4911, 0.999, 0.6355], ["Ga", 0.6654, 0.3403, 0.6333], ["Ga", 0.8291, 0.6714, 0.6336], ["Ga", 0.8265, 0.1711, 0.6336], ["N", 0.1662, 0.6748, 0.6204], ["N", 0.325, 0.9967, 0.621], ["N", 0.1605, 0.1688, 0.621], ["N", 0.3287, 0.5035, 0.6221], ["N", 0.4961, 0.8355, 0.6211], ["N", 0.4939, 0.3309, 0.6209], ["N", 0.659, 0.6673, 0.6223], ["N", 0.8269, 0.0023, 0.6204], ["N", 0.6577, 0.1683, 0.6206], ["N", 0.8327, 0.5054, 0.6198], ["N", 0.9966, 0.8384, 0.6211], ["N", 0.9979, 0.3353, 0.621], ["Ga", 0.1677, 0.6689, 0.5766], ["Ga", 0.332, 0.9992, 0.577], ["Ga", 0.1659, 0.1672, 0.577], ["Ga", 0.3326, 0.5004, 0.5776], ["Ga", 0.4994, 0.8335, 0.577], ["Ga", 0.4988, 0.3328, 0.5768], ["Ga", 0.6649, 0.6665, 0.5772], ["Ga", 0.8325, 0.9998, 0.5765], ["Ga", 0.665, 0.1664, 0.5764], ["Ga", 0.8334, 0.5006, 0.5759], ["Ga", 0.0008, 0.8345, 0.5768], ["Ga", 0.0006, 0.3334, 0.5767], ["N", 0.0, 0.5, 0.5622], ["N", 0.1667, 0.8333, 0.5622], ["N", 0.0, 0.0, 0.5622], ["N", 0.1667, 0.3333, 0.5622], ["N", 0.3333, 0.6667, 0.5622], ["N", 0.3333, 0.1667, 0.5622], ["N", 0.5, 0.5, 0.5622], ["N", 0.6667, 0.8333, 0.5622], ["N", 0.5, 0.0, 0.5622], ["N", 0.6667, 0.3333, 0.5622], ["N", 0.8333, 0.6667, 0.5622], ["N", 0.8333, 0.1667, 0.5622], ["Ga", 0.0, 0.5, 0.5179], ["Ga", 0.1667, 0.8333, 0.5179], ["Ga", 0.0, 0.0, 0.5179], ["Ga", 0.1667, 0.3333, 0.5179], ["Ga", 0.3333, 0.6667, 0.5179], ["Ga", 0.3333, 0.1667, 0.5179], ["Ga", 0.5, 0.5, 0.5179], ["Ga", 0.6667, 0.8333, 0.5179], ["Ga", 0.5, 0.0, 0.5179], ["Ga", 0.6667, 0.3333, 0.5179], ["Ga", 0.8333, 0.6667, 0.5179], ["Ga", 0.8333, 0.1667, 0.5179], ["N", 0.1667, 0.6667, 0.5034], ["N", 0.3333, 1.0, 0.5034], ["N", 0.1667, 0.1667, 0.5034], ["N", 0.3333, 0.5, 0.5034], ["N", 0.5, 0.8333, 0.5034], ["N", 0.5, 0.3333, 0.5034], ["N", 0.6667, 0.6667, 0.5034], ["N", 0.8333, 1.0, 0.5034], ["N", 0.6667, 0.1667, 0.5034], ["N", 0.8333, 0.5, 0.5034], ["N", 0.0, 0.8333, 0.5034], ["N", 1.0, 0.3333, 0.5034], ["Ga", 0.1667, 0.6667, 0.459], ["Ga", 0.3333, 1.0, 0.459], ["Ga", 0.1667, 0.1667, 0.459], ["Ga", 0.3333, 0.5, 0.459], ["Ga", 0.5, 0.8333, 0.459], ["Ga", 0.5, 0.3333, 0.459], ["Ga", 0.6667, 0.6667, 0.459], ["Ga", 0.8333, 1.0, 0.459], ["Ga", 0.6667, 0.1667, 0.459], ["Ga", 0.8333, 0.5, 0.459], ["Ga", 0.0, 0.8333, 0.459], ["Ga", 1.0, 0.3333, 0.459], ["N", 0.0, 0.5, 0.4445], ["N", 0.1667, 0.8333, 0.4445], ["N", 0.0, 0.0, 0.4445], ["N", 0.1667, 0.3333, 0.4445], ["N", 0.3333, 0.6667, 0.4445], ["N", 0.3333, 0.1667, 0.4445], ["N", 0.5, 0.5, 0.4445], ["N", 0.6667, 0.8333, 0.4445], ["N", 0.5, 0.0, 0.4445], ["N", 0.6667, 0.3333, 0.4445], ["N", 0.8333, 0.6667, 0.4445], ["N", 0.8333, 0.1667, 0.4445], ["Ga", 0.0, 0.5, 0.4002], ["Ga", 0.1667, 0.8333, 0.4002], ["Ga", 0.0, 0.0, 0.4002], ["Ga", 0.1667, 0.3333, 0.4002], ["Ga", 0.3333, 0.6667, 0.4002], ["Ga", 0.3333, 0.1667, 0.4002], ["Ga", 0.5, 0.5, 0.4002], ["Ga", 0.6667, 0.8333, 0.4002], ["Ga", 0.5, 0.0, 0.4002], ["Ga", 0.6667, 0.3333, 0.4002], ["Ga", 0.8333, 0.6667, 0.4002], ["Ga", 0.8333, 0.1667, 0.4002], ["N", 0.1667, 0.6667, 0.3857], ["N", 0.3333, 1.0, 0.3857], ["N", 0.1667, 0.1667, 0.3857], ["N", 0.3333, 0.5, 0.3857], ["N", 0.5, 0.8333, 0.3857], ["N", 0.5, 0.3333, 0.3857], ["N", 0.6667, 0.6667, 0.3857], ["N", 0.8333, 1.0, 0.3857], ["N", 0.6667, 0.1667, 0.3857], ["N", 0.8333, 0.5, 0.3857], ["N", 0.0, 0.8333, 0.3857], ["N", 1.0, 0.3333, 0.3857], ["H", 0.3333, 1.0, 0.3626], ["H", 0.1667, 0.1667, 0.3626], ["H", 0.3333, 0.5, 0.3626], ["H", 0.5, 0.8333, 0.3626], ["H", 0.6667, 0.6667, 0.3626], ["H", 0.6667, 0.1667, 0.3626], ["H", 0.8333, 0.5, 0.3626], ["H", 0.0, 0.8333, 0.3626], ["H", 1.0, 0.3333, 0.3626], ["Ga", 0.0026, 0.5013, 0.9971], ["Ga", 0.1657, 0.8297, 0.9972], ["Ga", 0.0007, 0.9951, 0.0003], ["Ga", 0.1764, 0.3376, 0.9985], ["Ga", 0.3408, 0.6672, 0.0008], ["Ga", 0.3359, 0.1624, 0.0043], ["Ga", 0.5031, 0.4958, 0.0038], ["Ga", 0.6707, 0.8378, 0.0018], ["Ga", 0.5001, 0.0024, 0.0056], ["Ga", 0.6705, 0.3344, 0.0009], ["Ga", 0.8349, 0.6698, 0.0007], ["Ga", 0.8369, 0.1713, 0.9984], ["N", 0.1711, 0.6657, 0.0124], ["N", 0.3273, 0.9921, 0.0163], ["N", 0.167, 0.1665, 0.0138], ["N", 0.3378, 0.5017, 0.0155], ["N", 0.5031, 0.8342, 0.0158], ["N", 0.5037, 0.3299, 0.0167], ["N", 0.6676, 0.6692, 0.0156], ["N", 0.8373, 0.0052, 0.0141], ["N", 0.6708, 0.1695, 0.0154], ["N", 0.838, 0.5025, 0.014], ["N", 0.0031, 0.8294, 0.0153], ["N", 0.0078, 0.3373, 0.0125], ["Ga", 0.1667, 0.6667, 0.0577], ["Ga", 0.331, 0.9977, 0.0599], ["Ga", 0.1657, 0.1669, 0.0586], ["Ga", 0.3331, 0.5, 0.0594], ["Ga", 0.5003, 0.8324, 0.0598], ["Ga", 0.5011, 0.3329, 0.0602], ["Ga", 0.6675, 0.6675, 0.0595], ["Ga", 0.8343, 0.0015, 0.0586], ["Ga", 0.6685, 0.1681, 0.0594], ["Ga", 0.8347, 0.5008, 0.0584], ["Ga", 0.0009, 0.8327, 0.0589], ["Ga", 0.0015, 0.3345, 0.0576], ["N", 0.0, 0.5, 0.0733], ["N", 0.1667, 0.8333, 0.0733], ["N", 0.0, 0.0, 0.0733], ["N", 0.1667, 0.3333, 0.0733], ["N", 0.3333, 0.6667, 0.0733], ["N", 0.3333, 0.1667, 0.0733], ["N", 0.5, 0.5, 0.0733], ["N", 0.6667, 0.8333, 0.0733], ["N", 0.5, 0.0, 0.0733], ["N", 0.6667, 0.3333, 0.0733], ["N", 0.8333, 0.6667, 0.0733], ["N", 0.8333, 0.1667, 0.0733], ["Ga", 0.0, 0.5, 0.1177], ["Ga", 0.1667, 0.8333, 0.1177], ["Ga", 0.0, 0.0, 0.1177], ["Ga", 0.1667, 0.3333, 0.1177], ["Ga", 0.3333, 0.6667, 0.1177], ["Ga", 0.3333, 0.1667, 0.1177], ["Ga", 0.5, 0.5, 0.1177], ["Ga", 0.6667, 0.8333, 0.1177], ["Ga", 0.5, 0.0, 0.1177], ["Ga", 0.6667, 0.3333, 0.1177], ["Ga", 0.8333, 0.6667, 0.1177], ["Ga", 0.8333, 0.1667, 0.1177], ["N", 0.1667, 0.6667, 0.1322], ["N", 0.3333, 1.0, 0.1322], ["N", 0.1667, 0.1667, 0.1322], ["N", 0.3333, 0.5, 0.1322], ["N", 0.5, 0.8333, 0.1322], ["N", 0.5, 0.3333, 0.1322], ["N", 0.6667, 0.6667, 0.1322], ["N", 0.8333, 1.0, 0.1322], ["N", 0.6667, 0.1667, 0.1322], ["N", 0.8333, 0.5, 0.1322], ["N", 0.0, 0.8333, 0.1322], ["N", 1.0, 0.3333, 0.1322], ["Ga", 0.1667, 0.6667, 0.1765], ["Ga", 0.3333, 1.0, 0.1765], ["Ga", 0.1667, 0.1667, 0.1765], ["Ga", 0.3333, 0.5, 0.1765], ["Ga", 0.5, 0.8333, 0.1765], ["Ga", 0.5, 0.3333, 0.1765], ["Ga", 0.6667, 0.6667, 0.1765], ["Ga", 0.8333, 1.0, 0.1765], ["Ga", 0.6667, 0.1667, 0.1765], ["Ga", 0.8333, 0.5, 0.1765], ["Ga", 0.0, 0.8333, 0.1765], ["Ga", 1.0, 0.3333, 0.1765], ["N", 0.0, 0.5, 0.191], ["N", 0.1667, 0.8333, 0.191], ["N", 0.0, 0.0, 0.191], ["N", 0.1667, 0.3333, 0.191], ["N", 0.3333, 0.6667, 0.191], ["N", 0.3333, 0.1667, 0.191], ["N", 0.5, 0.5, 0.191], ["N", 0.6667, 0.8333, 0.191], ["N", 0.5, 0.0, 0.191], ["N", 0.6667, 0.3333, 0.191], ["N", 0.8333, 0.6667, 0.191], ["N", 0.8333, 0.1667, 0.191], ["Ga", 0.0, 0.5, 0.2353], ["Ga", 0.1667, 0.8333, 0.2353], ["Ga", 0.0, 0.0, 0.2353], ["Ga", 0.1667, 0.3333, 0.2353], ["Ga", 0.3333, 0.6667, 0.2353], ["Ga", 0.3333, 0.1667, 0.2353], ["Ga", 0.5, 0.5, 0.2353], ["Ga", 0.6667, 0.8333, 0.2353], ["Ga", 0.5, 0.0, 0.2353], ["Ga", 0.6667, 0.3333, 0.2353], ["Ga", 0.8333, 0.6667, 0.2353], ["Ga", 0.8333, 0.1667, 0.2353], ["N", 0.1667, 0.6667, 0.2498], ["N", 0.3333, 1.0, 0.2498], ["N", 0.1667, 0.1667, 0.2498], ["N", 0.3333, 0.5, 0.2498], ["N", 0.5, 0.8333, 0.2498], ["N", 0.5, 0.3333, 0.2498], ["N", 0.6667, 0.6667, 0.2498], ["N", 0.8333, 1.0, 0.2498], ["N", 0.6667, 0.1667, 0.2498], ["N", 0.8333, 0.5, 0.2498], ["N", 0.0, 0.8333, 0.2498], ["N", 1.0, 0.3333, 0.2498], ["H", 0.3333, 1.0, 0.2729], ["H", 0.1667, 0.1667, 0.2729], ["H", 0.3333, 0.5, 0.2729], ["H", 0.5, 0.8333, 0.2729], ["H", 0.6667, 0.6667, 0.2729], ["H", 0.6667, 0.1667, 0.2729], ["H", 0.8333, 0.5, 0.2729], ["H", 0.0, 0.8333, 0.2729], ["H", 1.0, 0.3333, 0.2729], ["O", 0.3248, 0.6998, 0.6776], ["O", 0.4714, 0.9998, 0.6782], ["O", 0.5144, 0.3419, 0.8035], ["Al", 0.5982, 0.7737, 0.8478], ["O", 0.8957, 0.946, 0.8344], ["Hf", 0.4666, 0.5898, 0.758], ["O", 0.7865, 0.6603, 0.9598], ["O", 0.1311, 0.7701, 0.8538], ["Al", 0.4062, 0.5376, 0.9407], ["O", 0.9767, 0.4549, 0.897], ["O", 0.6768, 0.355, 0.9587], ["O", 0.7376, 0.4857, 0.9072], ["Al", 0.6614, 0.4995, 0.942], ["O", 0.8331, 0.2102, 0.9584], ["Al", 0.9697, 0.8367, 0.6941], ["O", 0.4184, 0.7031, 0.8541], ["Al", 0.51, 0.8574, 0.9459], ["O", 0.2044, 0.1624, 0.7872], ["Hf", 0.2514, 0.1699, 0.876], ["O", 0.4244, 0.2817, 0.912], ["Hf", 0.5035, 0.9803, 0.8112], ["O", 0.6777, 0.6591, 0.7785], ["O", 0.6891, 0.9121, 0.8744], ["O", 0.7698, 0.2947, 0.733], ["O", 0.1372, 0.8483, 0.6814], ["O", 0.2848, 0.9865, 0.903], ["O", 0.9123, 0.4302, 0.8408], ["Al", 0.306, 0.6315, 0.8205], ["O", 0.9437, 0.9729, 0.6769], ["O", 0.6617, 0.8507, 0.9584], ["O", 0.1503, 0.8101, 0.9547], ["O", 0.9107, 0.851, 0.7305], ["O", 0.015, 0.5356, 0.6739], ["O", 0.9248, 0.3116, 0.7743], ["Hf", 0.8926, 0.5691, 0.8699], ["Al", 0.0933, 0.6562, 0.929], ["Al", 0.2961, 0.255, 0.9412], ["O", 0.6968, 0.0931, 0.785], ["O", 0.4995, 0.4654, 0.9621], ["O", 0.4602, 0.1795, 0.7162], ["Al", 0.8115, 0.0181, 0.6925], ["O", 0.8627, 0.8786, 0.9106], ["Hf", 0.7957, 0.2939, 0.808], ["O", 0.6885, 0.4425, 0.8529], ["O", 0.8492, 0.6735, 0.6759], ["O", 0.328, 0.861, 0.7248], ["Al", 0.7937, 0.1571, 0.7493], ["Hf", 0.0024, 0.3334, 0.8625], ["O", 0.347, 0.1507, 0.9627], ["Al", 0.7709, 0.8101, 0.7551], ["Hf", 0.0503, 0.8775, 0.8325], ["Hf", 0.9081, 0.0192, 0.8765], ["O", 0.45, 0.4242, 0.7408], ["O", 0.2445, 0.3683, 0.9582], ["Al", 0.9273, 0.456, 0.7517], ["Al", 0.7449, 0.7736, 0.9377], ["O", 0.9748, 0.9376, 0.9615], ["O", 0.3701, 0.5576, 0.7963], ["Al", 0.859, 0.5244, 0.688], ["Hf", 0.2269, 0.8486, 0.7669], ["O", 0.5009, 0.9345, 0.9121], ["Al", 0.0725, 0.2835, 0.7121], ["Hf", 0.6313, 0.0606, 0.8778], ["O", 0.2886, 0.125, 0.6761], ["Hf", 0.6839, 0.5227, 0.809], ["Hf", 0.4505, 0.0977, 0.9303], ["Hf", 0.3643, 0.3024, 0.7052], ["O", 0.1561, 0.1275, 0.9208], ["O", 0.1685, 0.3241, 0.6786], ["O", 0.6374, 0.1561, 0.8374], ["O", 0.6002, 0.6191, 0.9196], ["O", 0.0926, 0.2139, 0.8704], ["O", 0.7999, 0.1569, 0.6748], ["O", 0.3924, 0.046, 0.788], ["O", 0.6296, 0.202, 0.9078], ["O", 0.9945, 0.5112, 0.9545], ["O", 0.1179, 0.6459, 0.7582], ["Al", 0.811, 0.0145, 0.8089], ["O", 0.8685, 0.9741, 0.7752], ["O", 0.3856, 0.3478, 0.8574], ["O", 0.6137, 0.7821, 0.7382], ["O", 0.648, 0.0279, 0.7237], ["O", 0.0649, 0.4277, 0.7254], ["O", 0.6562, 0.8637, 0.6783], ["O", 0.8799, 0.6814, 0.835], ["O", 0.4729, 0.4524, 0.6768], ["O", 0.9276, 0.5726, 0.7237], ["O", 0.0614, 0.963, 0.8765], ["O", 0.2624, 0.075, 0.8378], ["Hf", 0.5555, 0.4736, 0.8785], ["O", 0.7088, 0.3676, 0.6754], ["Al", 0.2936, 0.5957, 0.8812], ["Hf", 0.4902, 0.8263, 0.7083], ["O", 0.9132, 0.1284, 0.7246], ["O", 0.4847, 0.9871, 0.9642], ["O", 0.1763, 0.2219, 0.7292], ["O", 0.3894, 0.6788, 0.958], ["O", 0.6299, 0.8843, 0.8166], ["Hf", 0.0622, 0.9129, 0.9244], ["Al", 0.2781, 0.8516, 0.8775], ["Al", 0.3067, 0.9982, 0.7012], ["O", 0.6169, 0.628, 0.8478], ["O", 0.3279, 0.7874, 0.8018], ["O", 0.1828, 0.5088, 0.8494], ["O", 0.0811, 0.8779, 0.7879], ["O", 0.3401, 0.5009, 0.9042], ["O", 0.806, 0.4617, 0.7859], ["Al", 0.3551, 0.1803, 0.804], ["O", 0.8455, 0.1774, 0.8917], ["O", 0.3505, 0.6405, 0.7307], ["Hf", 0.8231, 0.3331, 0.9288], ["O", 0.2401, 0.7005, 0.9025], ["Hf", 0.6328, 0.1863, 0.7007], ["Hf", 0.1601, 0.6244, 0.7118], ["Hf", 0.0792, 0.0492, 0.7559], ["O", 0.4342, 0.9461, 0.8561], ["O", 0.8878, 0.1792, 0.8304], ["O", 0.9951, 0.7111, 0.907], ["O", 0.1934, 0.9782, 0.7347]]}, "structure_after_r2scan": {"lattice_angstrom": [[9.567, 5.524, 0.0], [-9.567, 5.524, 0.0], [0.0, 0.0, 44.149]], "sites_fractional": [["Ga", 0.0051, 0.5041, 0.633], ["Ga", 0.1613, 0.8337, 0.6373], ["Ga", 0.9944, 0.0025, 0.6352], ["Ga", 0.1641, 0.3333, 0.6367], ["Ga", 0.3307, 0.6692, 0.6362], ["Ga", 0.3264, 0.1613, 0.6354], ["Ga", 0.4926, 0.4936, 0.6373], ["Ga", 0.663, 0.8349, 0.6356], ["Ga", 0.4932, 0.9975, 0.6353], ["Ga", 0.6676, 0.3387, 0.6335], ["Ga", 0.8311, 0.6694, 0.6339], ["Ga", 0.8285, 0.1689, 0.6333], ["N", 0.1684, 0.6736, 0.6204], ["N", 0.3272, 0.9957, 0.6208], ["N", 0.1625, 0.1663, 0.621], ["N", 0.3304, 0.5017, 0.6219], ["N", 0.4978, 0.8341, 0.6209], ["N", 0.4962, 0.3296, 0.6209], ["N", 0.6607, 0.6649, 0.6224], ["N", 0.8287, 0.0006, 0.6201], ["N", 0.6597, 0.1671, 0.6206], ["N", 0.8347, 0.5041, 0.6199], ["N", 0.9981, 0.8367, 0.621], ["N", 0.9984, 0.3339, 0.6205], ["Ga", 0.168, 0.6689, 0.5767], ["Ga", 0.3322, 0.9991, 0.577], ["Ga", 0.1661, 0.1668, 0.577], ["Ga", 0.3329, 0.5003, 0.5776], ["Ga", 0.4995, 0.8333, 0.5769], ["Ga", 0.4991, 0.3327, 0.5769], ["Ga", 0.6651, 0.6661, 0.5774], ["Ga", 0.8329, 0.9997, 0.5764], ["Ga", 0.6651, 0.1663, 0.5765], ["Ga", 0.8337, 0.5006, 0.5761], ["Ga", 0.0008, 0.8343, 0.5769], ["Ga", 0.0006, 0.3333, 0.5766], ["N", 0.0, 0.5, 0.5622], ["N", 0.1667, 0.8333, 0.5622], ["N", 0.0, 0.0, 0.5622], ["N", 0.1667, 0.3333, 0.5622], ["N", 0.3333, 0.6667, 0.5622], ["N", 0.3333, 0.1667, 0.5622], ["N", 0.5, 0.5, 0.5622], ["N", 0.6667, 0.8333, 0.5622], ["N", 0.5, 0.0, 0.5622], ["N", 0.6667, 0.3333, 0.5622], ["N", 0.8333, 0.6667, 0.5622], ["N", 0.8333, 0.1667, 0.5622], ["Ga", 0.0, 0.5, 0.5179], ["Ga", 0.1667, 0.8333, 0.5179], ["Ga", 0.0, 0.0, 0.5179], ["Ga", 0.1667, 0.3333, 0.5179], ["Ga", 0.3333, 0.6667, 0.5179], ["Ga", 0.3333, 0.1667, 0.5179], ["Ga", 0.5, 0.5, 0.5179], ["Ga", 0.6667, 0.8333, 0.5179], ["Ga", 0.5, 0.0, 0.5179], ["Ga", 0.6667, 0.3333, 0.5179], ["Ga", 0.8333, 0.6667, 0.5179], ["Ga", 0.8333, 0.1667, 0.5179], ["N", 0.1667, 0.6667, 0.5034], ["N", 0.3333, 1.0, 0.5034], ["N", 0.1667, 0.1667, 0.5034], ["N", 0.3333, 0.5, 0.5034], ["N", 0.5, 0.8333, 0.5034], ["N", 0.5, 0.3333, 0.5034], ["N", 0.6667, 0.6667, 0.5034], ["N", 0.8333, 1.0, 0.5034], ["N", 0.6667, 0.1667, 0.5034], ["N", 0.8333, 0.5, 0.5034], ["N", 0.0, 0.8333, 0.5034], ["N", 1.0, 0.3333, 0.5034], ["Ga", 0.1667, 0.6667, 0.459], ["Ga", 0.3333, 1.0, 0.459], ["Ga", 0.1667, 0.1667, 0.459], ["Ga", 0.3333, 0.5, 0.459], ["Ga", 0.5, 0.8333, 0.459], ["Ga", 0.5, 0.3333, 0.459], ["Ga", 0.6667, 0.6667, 0.459], ["Ga", 0.8333, 1.0, 0.459], ["Ga", 0.6667, 0.1667, 0.459], ["Ga", 0.8333, 0.5, 0.459], ["Ga", 0.0, 0.8333, 0.459], ["Ga", 1.0, 0.3333, 0.459], ["N", 0.0, 0.5, 0.4445], ["N", 0.1667, 0.8333, 0.4445], ["N", 0.0, 0.0, 0.4445], ["N", 0.1667, 0.3333, 0.4445], ["N", 0.3333, 0.6667, 0.4445], ["N", 0.3333, 0.1667, 0.4445], ["N", 0.5, 0.5, 0.4445], ["N", 0.6667, 0.8333, 0.4445], ["N", 0.5, 0.0, 0.4445], ["N", 0.6667, 0.3333, 0.4445], ["N", 0.8333, 0.6667, 0.4445], ["N", 0.8333, 0.1667, 0.4445], ["Ga", 0.0, 0.5, 0.4002], ["Ga", 0.1667, 0.8333, 0.4002], ["Ga", 0.0, 0.0, 0.4002], ["Ga", 0.1667, 0.3333, 0.4002], ["Ga", 0.3333, 0.6667, 0.4002], ["Ga", 0.3333, 0.1667, 0.4002], ["Ga", 0.5, 0.5, 0.4002], ["Ga", 0.6667, 0.8333, 0.4002], ["Ga", 0.5, 0.0, 0.4002], ["Ga", 0.6667, 0.3333, 0.4002], ["Ga", 0.8333, 0.6667, 0.4002], ["Ga", 0.8333, 0.1667, 0.4002], ["N", 0.1667, 0.6667, 0.3857], ["N", 0.3333, 1.0, 0.3857], ["N", 0.1667, 0.1667, 0.3857], ["N", 0.3333, 0.5, 0.3857], ["N", 0.5, 0.8333, 0.3857], ["N", 0.5, 0.3333, 0.3857], ["N", 0.6667, 0.6667, 0.3857], ["N", 0.8333, 1.0, 0.3857], ["N", 0.6667, 0.1667, 0.3857], ["N", 0.8333, 0.5, 0.3857], ["N", 0.0, 0.8333, 0.3857], ["N", 1.0, 0.3333, 0.3857], ["H", 0.3333, 1.0, 0.3626], ["H", 0.1667, 0.1667, 0.3626], ["H", 0.3333, 0.5, 0.3626], ["H", 0.5, 0.8333, 0.3626], ["H", 0.6667, 0.6667, 0.3626], ["H", 0.6667, 0.1667, 0.3626], ["H", 0.8333, 0.5, 0.3626], ["H", 0.0, 0.8333, 0.3626], ["H", 1.0, 0.3333, 0.3626], ["Ga", 0.0033, 0.5007, 0.9968], ["Ga", 0.1657, 0.8303, 0.997], ["Ga", 0.0041, 0.9958, 0.0008], ["Ga", 0.1742, 0.3327, 0.9999], ["Ga", 0.3386, 0.668, 0.002], ["Ga", 0.3361, 0.1616, 0.0035], ["Ga", 0.5047, 0.4972, 0.0024], ["Ga", 0.6708, 0.8346, 0.0005], ["Ga", 0.501, 0.0019, 0.0051], ["Ga", 0.67, 0.3335, 0.9999], ["Ga", 0.8351, 0.6685, 0.9999], ["Ga", 0.8364, 0.171, 0.9976], ["N", 0.1696, 0.6656, 0.013], ["N", 0.3284, 0.9921, 0.016], ["N", 0.1693, 0.1661, 0.015], ["N", 0.3381, 0.501, 0.0152], ["N", 0.505, 0.8338, 0.0156], ["N", 0.5037, 0.3312, 0.0159], ["N", 0.6686, 0.6683, 0.0152], ["N", 0.837, 0.0032, 0.0131], ["N", 0.6709, 0.1694, 0.0152], ["N", 0.8379, 0.5014, 0.0134], ["N", 0.0021, 0.8271, 0.0154], ["N", 0.0072, 0.3362, 0.0127], ["Ga", 0.166, 0.6667, 0.0579], ["Ga", 0.331, 0.9977, 0.0596], ["Ga", 0.1664, 0.1667, 0.0591], ["Ga", 0.3336, 0.4998, 0.0592], ["Ga", 0.5009, 0.8328, 0.0596], ["Ga", 0.5012, 0.3332, 0.0596], ["Ga", 0.6675, 0.6674, 0.0592], ["Ga", 0.834, 0.0012, 0.0581], ["Ga", 0.6685, 0.1684, 0.0591], ["Ga", 0.8346, 0.5007, 0.058], ["Ga", 0.0006, 0.8319, 0.0588], ["Ga", 0.001, 0.3343, 0.0576], ["N", 0.0, 0.5, 0.0733], ["N", 0.1667, 0.8333, 0.0733], ["N", 0.0, 0.0, 0.0733], ["N", 0.1667, 0.3333, 0.0733], ["N", 0.3333, 0.6667, 0.0733], ["N", 0.3333, 0.1667, 0.0733], ["N", 0.5, 0.5, 0.0733], ["N", 0.6667, 0.8333, 0.0733], ["N", 0.5, 0.0, 0.0733], ["N", 0.6667, 0.3333, 0.0733], ["N", 0.8333, 0.6667, 0.0733], ["N", 0.8333, 0.1667, 0.0733], ["Ga", 0.0, 0.5, 0.1177], ["Ga", 0.1667, 0.8333, 0.1177], ["Ga", 0.0, 0.0, 0.1177], ["Ga", 0.1667, 0.3333, 0.1177], ["Ga", 0.3333, 0.6667, 0.1177], ["Ga", 0.3333, 0.1667, 0.1177], ["Ga", 0.5, 0.5, 0.1177], ["Ga", 0.6667, 0.8333, 0.1177], ["Ga", 0.5, 0.0, 0.1177], ["Ga", 0.6667, 0.3333, 0.1177], ["Ga", 0.8333, 0.6667, 0.1177], ["Ga", 0.8333, 0.1667, 0.1177], ["N", 0.1667, 0.6667, 0.1322], ["N", 0.3333, 1.0, 0.1322], ["N", 0.1667, 0.1667, 0.1322], ["N", 0.3333, 0.5, 0.1322], ["N", 0.5, 0.8333, 0.1322], ["N", 0.5, 0.3333, 0.1322], ["N", 0.6667, 0.6667, 0.1322], ["N", 0.8333, 1.0, 0.1322], ["N", 0.6667, 0.1667, 0.1322], ["N", 0.8333, 0.5, 0.1322], ["N", 0.0, 0.8333, 0.1322], ["N", 1.0, 0.3333, 0.1322], ["Ga", 0.1667, 0.6667, 0.1765], ["Ga", 0.3333, 1.0, 0.1765], ["Ga", 0.1667, 0.1667, 0.1765], ["Ga", 0.3333, 0.5, 0.1765], ["Ga", 0.5, 0.8333, 0.1765], ["Ga", 0.5, 0.3333, 0.1765], ["Ga", 0.6667, 0.6667, 0.1765], ["Ga", 0.8333, 1.0, 0.1765], ["Ga", 0.6667, 0.1667, 0.1765], ["Ga", 0.8333, 0.5, 0.1765], ["Ga", 0.0, 0.8333, 0.1765], ["Ga", 1.0, 0.3333, 0.1765], ["N", 0.0, 0.5, 0.191], ["N", 0.1667, 0.8333, 0.191], ["N", 0.0, 0.0, 0.191], ["N", 0.1667, 0.3333, 0.191], ["N", 0.3333, 0.6667, 0.191], ["N", 0.3333, 0.1667, 0.191], ["N", 0.5, 0.5, 0.191], ["N", 0.6667, 0.8333, 0.191], ["N", 0.5, 0.0, 0.191], ["N", 0.6667, 0.3333, 0.191], ["N", 0.8333, 0.6667, 0.191], ["N", 0.8333, 0.1667, 0.191], ["Ga", 0.0, 0.5, 0.2353], ["Ga", 0.1667, 0.8333, 0.2353], ["Ga", 0.0, 0.0, 0.2353], ["Ga", 0.1667, 0.3333, 0.2353], ["Ga", 0.3333, 0.6667, 0.2353], ["Ga", 0.3333, 0.1667, 0.2353], ["Ga", 0.5, 0.5, 0.2353], ["Ga", 0.6667, 0.8333, 0.2353], ["Ga", 0.5, 0.0, 0.2353], ["Ga", 0.6667, 0.3333, 0.2353], ["Ga", 0.8333, 0.6667, 0.2353], ["Ga", 0.8333, 0.1667, 0.2353], ["N", 0.1667, 0.6667, 0.2498], ["N", 0.3333, 1.0, 0.2498], ["N", 0.1667, 0.1667, 0.2498], ["N", 0.3333, 0.5, 0.2498], ["N", 0.5, 0.8333, 0.2498], ["N", 0.5, 0.3333, 0.2498], ["N", 0.6667, 0.6667, 0.2498], ["N", 0.8333, 1.0, 0.2498], ["N", 0.6667, 0.1667, 0.2498], ["N", 0.8333, 0.5, 0.2498], ["N", 0.0, 0.8333, 0.2498], ["N", 1.0, 0.3333, 0.2498], ["H", 0.3333, 1.0, 0.2729], ["H", 0.1667, 0.1667, 0.2729], ["H", 0.3333, 0.5, 0.2729], ["H", 0.5, 0.8333, 0.2729], ["H", 0.6667, 0.6667, 0.2729], ["H", 0.6667, 0.1667, 0.2729], ["H", 0.8333, 0.5, 0.2729], ["H", 0.0, 0.8333, 0.2729], ["H", 1.0, 0.3333, 0.2729], ["O", 0.3303, 0.6939, 0.6776], ["O", 0.476, 0.9968, 0.6777], ["O", 0.5353, 0.3323, 0.8036], ["Al", 0.6124, 0.7637, 0.8473], ["O", 0.9057, 0.9395, 0.834], ["Hf", 0.4797, 0.5855, 0.7581], ["O", 0.7914, 0.6619, 0.9588], ["O", 0.1387, 0.763, 0.8537], ["Al", 0.3738, 0.5208, 0.9448], ["O", 0.9893, 0.4479, 0.8959], ["O", 0.6727, 0.3507, 0.958], ["O", 0.7602, 0.4746, 0.9078], ["Al", 0.6683, 0.4986, 0.9397], ["O", 0.8334, 0.2097, 0.9579], ["Al", 0.977, 0.8356, 0.6937], ["O", 0.4337, 0.6937, 0.8547], ["Al", 0.5054, 0.8495, 0.9457], ["O", 0.2263, 0.1639, 0.7856], ["Hf", 0.2641, 0.1681, 0.8743], ["O", 0.4395, 0.2807, 0.9123], ["Hf", 0.5133, 0.9697, 0.8114], ["O", 0.6915, 0.6545, 0.7778], ["O", 0.7002, 0.9021, 0.8742], ["O", 0.7774, 0.2863, 0.7331], ["O", 0.1441, 0.8495, 0.6806], ["O", 0.2969, 0.9866, 0.9024], ["O", 0.9341, 0.4288, 0.8387], ["Al", 0.3208, 0.624, 0.821], ["O", 0.9438, 0.9676, 0.6766], ["O", 0.6539, 0.8325, 0.9566], ["O", 0.1631, 0.8095, 0.9547], ["O", 0.9228, 0.8471, 0.7304], ["O", 0.0204, 0.5335, 0.6739], ["O", 0.9315, 0.3029, 0.7744], ["Hf", 0.9198, 0.5705, 0.8681], ["Al", 0.1058, 0.6578, 0.9295], ["Al", 0.3021, 0.2509, 0.9397], ["O", 0.7051, 0.0837, 0.7847], ["O", 0.5051, 0.4843, 0.96], ["O", 0.4706, 0.1739, 0.7164], ["Al", 0.8105, 0.0127, 0.6934], ["O", 0.8782, 0.8859, 0.9128], ["Hf", 0.8033, 0.2868, 0.8082], ["O", 0.7138, 0.4387, 0.8518], ["O", 0.8563, 0.6707, 0.676], ["O", 0.3391, 0.8566, 0.7247], ["Al", 0.804, 0.1506, 0.7495], ["Hf", 0.0144, 0.3267, 0.8614], ["O", 0.3524, 0.1502, 0.9622], ["Al", 0.7834, 0.807, 0.7549], ["Hf", 0.0596, 0.8738, 0.8319], ["Hf", 0.9198, 0.0153, 0.8763], ["O", 0.4684, 0.4216, 0.7414], ["O", 0.2392, 0.3528, 0.9594], ["Al", 0.934, 0.4485, 0.7521], ["Al", 0.7424, 0.7629, 0.9342], ["O", 0.0188, 0.9587, 0.9624], ["O", 0.3845, 0.5508, 0.7966], ["Al", 0.8648, 0.5213, 0.6887], ["Hf", 0.2395, 0.8451, 0.7666], ["O", 0.5065, 0.9282, 0.9118], ["Al", 0.0803, 0.2772, 0.7118], ["Hf", 0.6405, 0.05, 0.8779], ["O", 0.3002, 0.1251, 0.6761], ["Hf", 0.7003, 0.5197, 0.8079], ["Hf", 0.4623, 0.1002, 0.9299], ["Hf", 0.3796, 0.2981, 0.7064], ["O", 0.1672, 0.1295, 0.9178], ["O", 0.1615, 0.3197, 0.6772], ["O", 0.6477, 0.145, 0.8376], ["O", 0.6312, 0.6116, 0.9128], ["O", 0.1048, 0.2074, 0.867], ["O", 0.8002, 0.15, 0.6742], ["O", 0.4062, 0.0384, 0.7875], ["O", 0.6394, 0.1955, 0.9066], ["O", 0.0033, 0.5111, 0.9542], ["O", 0.1293, 0.6434, 0.7577], ["Al", 0.8202, 0.0082, 0.8085], ["O", 0.8812, 0.9714, 0.7747], ["O", 0.4019, 0.3472, 0.8572], ["O", 0.6256, 0.7768, 0.7377], ["O", 0.6618, 0.0203, 0.7224], ["O", 0.0711, 0.4201, 0.7257], ["O", 0.6582, 0.8578, 0.6775], ["O", 0.8953, 0.6764, 0.8329], ["O", 0.4744, 0.4468, 0.6768], ["O", 0.9333, 0.5646, 0.7242], ["O", 0.0706, 0.9565, 0.8759], ["O", 0.2737, 0.0697, 0.8367], ["Hf", 0.5793, 0.4661, 0.8767], ["O", 0.715, 0.3633, 0.6756], ["Al", 0.3047, 0.5926, 0.8817], ["Hf", 0.4964, 0.8169, 0.7084], ["O", 0.922, 0.1243, 0.7242], ["O", 0.4903, 0.9852, 0.964], ["O", 0.1877, 0.2174, 0.7278], ["O", 0.3761, 0.6743, 0.9591], ["O", 0.6405, 0.8741, 0.8162], ["Hf", 0.0763, 0.914, 0.9242], ["Al", 0.2868, 0.8484, 0.8775], ["Al", 0.3171, 0.9948, 0.7007], ["O", 0.6332, 0.6189, 0.8456], ["O", 0.3391, 0.778, 0.8018], ["O", 0.1969, 0.5046, 0.8497], ["O", 0.0947, 0.8778, 0.7873], ["O", 0.3401, 0.498, 0.907], ["O", 0.821, 0.4574, 0.7852], ["Al", 0.3721, 0.1745, 0.8031], ["O", 0.857, 0.1695, 0.8903], ["O", 0.3605, 0.6316, 0.7305], ["Hf", 0.8313, 0.3357, 0.9271], ["O", 0.2492, 0.6981, 0.9022], ["Hf", 0.6433, 0.181, 0.7005], ["Hf", 0.1668, 0.6155, 0.7121], ["Hf", 0.0938, 0.0466, 0.7559], ["O", 0.4423, 0.9363, 0.856], ["O", 0.898, 0.1733, 0.8294], ["O", 0.0087, 0.7103, 0.9068], ["O", 0.2058, 0.9746, 0.7344]]}, "definitions": "The barrier for holes is the channel's valence edge less the insulator's, and that for electrons is the insulator's conduction edge less the channel's. By our own rule, the glass's valence edge passes over one filled level for every 20 anions, which in oxides usually puts it 0.2 to 0.7 eV under the highest, and with nitrogen can put it further. Its conduction edge passes over up to as many empty levels that are spread over fewer than ten atoms.", "run_times": ["r²SCAN and HSE06 on the channel's crystal (4 atoms): 11 s on 16 vCPUs (Intel Xeon).", "melt, quench and vibrations of the glass with PET-MAD, 6 runs (110 atoms): 1,183 to 3,055 s each on 4 vCPUs (AMD EPYC, Intel Xeon).", "r²SCAN relaxation of the glass in the DFT code, 6 runs (110 atoms): 103 to 421 s each on 16 vCPUs (AMD EPYC, Intel Xeon).", "levels of the glass in the DFT code, once with HSE06 and twice with dielectric-dependent PBE0, 6 runs (110 atoms): 289 to 497 s each on 16 vCPUs (AMD EPYC).", "melt and quench of the insulator on the channel with PET-MAD, 10 runs (287 atoms): 749 to 2,307 s each on 16 vCPUs (AMD EPYC, Intel Xeon).", "r²SCAN relaxation of the stack in the DFT code, 10 runs (377 atoms): 410 to 819 s each on 16 vCPUs (AMD EPYC, Intel Xeon)."]}